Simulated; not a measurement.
{"formula": "Sr3Ga4O9", "space_group": "P-1", "property": "point defect", "of": {"defect": "interstitial Ga"}, "method": {"name": "HSE06 supercell at one k-point, with the atoms relaxed from where r²SCAN left them after a search in PBEsol, and corrected for its size, with r²SCAN's changes of energy in a larger supercell of 256 atoms", "program": "VASP 6.6.1, with our DFT code for the band gap and the permittivities, and pydefect 0.10.1 for the correction", "known_error": "This sort of defect wasn't checked systematically, but donors' levels deeper than 0.1 eV were 0.3 eV from measured ones on average, and anion vacancies' 0.5 eV; those tests had no larger supercell and no relaxation in the hybrid."}, "notes": ["Charges from +3 to +1 were calculated, in a supercell of 96 atoms whose images lie 11.8 Å apart. There, at one mean-value k-point, away from Γ, VASP relaxed 52 defect structures with PBEsol, and then, with r²SCAN, the best at each charge that the defect held. A relaxation stops, often at its first step in the second functional, once it is predicted to gain under 4 meV more in the first or 8 meV in the second, and that gain is counted. One that runs out of steps may have up to 50 meV left. The size correction (after Kumagai and Oba) uses a static permittivity of 8.3 to 10.1 by axis.", "Each charge's spin was chosen at a k-point that splits degenerate levels, and in PBEsol unless another came close there, so a higher one may be the true one. Only its likeliest places were calculated, so a lower one may have been missed. Only the nearest neighbours are listed, so longer bonds may be left out.", "The remaining notes are on the crystal's structure and ground state.", "The gap in r²SCAN is typically 20 to 30% too narrow, by our tests."], "caution": "Some of these results are doubtful; see the notes after them.", "structure": {"cell": {"a": 6.752, "b": 8.037, "c": 9.721, "alpha": 85.1, "beta": 72.56, "gamma": 74.36}, "sites": [["Sr", "2i", 0.0587, 0.0521, 0.1889], ["Sr", "2i", 0.1855, 0.5684, 0.177], ["Sr", "2i", 0.3132, 0.2148, 0.4605], ["Ga", "2i", 0.2511, 0.7496, 0.4434], ["Ga", "2i", 0.3355, 0.5515, 0.7336], ["Ga", "2i", 0.3906, 0.1709, 0.8006], ["Ga", "2i", 0.4388, 0.8055, 0.919], ["O", "2i", 0.0195, 0.8168, 0.3761], ["O", "2i", 0.206, 0.3734, 0.7632], ["O", "2i", 0.2171, 0.7409, 0.6383], ["O", "2i", 0.2425, 0.0155, 0.8984], ["O", "2i", 0.292, 0.2423, 0.2027], ["O", "2i", 0.3016, 0.6359, 0.9123], ["O", "2i", 0.377, 0.5223, 0.371], ["O", "2i", 0.4104, 0.801, 0.1143], ["O", "2i", 0.4368, 0.8973, 0.3849]], "relaxed_in": "r²SCAN", "starting_structure": "a calculated one from the Materials Project"}, "values": {"host_band_gap_eV": 4.69, "stable_charges": null, "transition_levels": [{"charges": "+3/+1", "above_valence_band_eV": 2.57, "below_conduction_band_eV": 2.12}, {"charges": "+1/0", "above_valence_band_eV": null, "below_conduction_band_eV": null}]}, "ground_state": {"method": "r²SCAN", "program": "our DFT code", "energy_above_hull_meV_per_atom": 0, "magnetic_order": "none"}, "notes_on_the_results": {"notes": ["VASP then relaxed the perfect cell and three of the defect's structures in HSE06, on the same lattice. The perfect cell's atoms moved by up to 0.03 Å, which gained 0.06 eV, and the defect's structures were given the same moves beforehand. The valence-band top is the perfect cell's highest level, moved by r²SCAN's step from its k-point to the true top. The gap of 4.69 eV is HSE06's by our DFT code on r²SCAN's structure, plus the 0.05 eV by which relaxing widened it at the cell's k-point.", "The study in r²SCAN has these doubts. No charge more negative than +1 was calculated. The defect may rearrange again to take more carriers, so which of those are stable isn't known. The hybrid started only from its structures, so a level beside a charge of 0 isn't settled here either.", "With r²SCAN, VASP also relaxed the states that are stable or nearly so in a larger supercell, of 256 atoms whose images lie 15.7 Å apart, and corrected them likewise. That changed their energies by +0.13 eV at +3, +0.08 eV at +2 and +0.12 eV at +1. HSE06 wasn't run in that cell, and its energies at those charges are given the same changes.", "As the Fermi level rises through the gap, the defect's charge seems to go from +3 to +1, then 0. (+3/+1) lies 2.57 eV above the valence-band top and 2.12 eV below the conduction-band bottom. It takes more than one electron at once (negative U), and there the charge +2 lies 0.23 eV higher. (+1/0) is shallow: no supercell had that charge, and a hydrogen-like model with a calculated band mass of 0.38 free-electron masses binds it by roughly 0.06 eV. No negative state was found to be stable in the gap.", "Counting from the valence-band top, the study from r²SCAN's energies, in HSE06's gap of 4.64 eV on r²SCAN's structure, has (+3/+1) at 2.45 eV; (+1/0) shallow, about 0.06 eV from the conduction-band bottom by a hydrogen-like model. Not all of that study's levels are settled.", "At a charge of +3, it has 5 O at 1.86 to 2.19 Å, and one Sr atom has moved 0.8 Å away from it. At a charge of +1, it has 3 O at 1.91 to 2.11 Å, and one Ga atom has moved 1.3 Å away from it.", "The defect's own relaxation in HSE06 gained 0.05 eV at +3, 0.04 eV at +2 and 0.03 eV at +1.", "The following capture's numbers are only for information, and aren't settled, since one of its two states isn't counted as stable. At a charge of +2 the defect can capture an electron from the conduction-band bottom, which frees 2.35 eV. The atoms then move, by 3.8 amu^½ Å in mass-weighted distance, and give 1.24 eV to phonons, so the emission peaks at 1.11 eV. Of that relaxation, 0.38 eV is the correction for the cell's size, mostly for the ions' polarisation beyond it. The motion and its forces are only those within the cell. By the forces that set off that motion, the phonons' mean energy is 49 meV, and so the Huang–Rhys factor is 25. That makes the band 0.58 eV wide at half its height in the cold, and 0.67 eV at 300 K. The two states' parabolas cross 0.25 eV up, which is the classical barrier to capture without light. Any error in HSE06's gap passes into these energies. This capture is at the level (+2/+1), 2.34 eV above the valence-band top and 2.35 eV below the conduction-band bottom. That isn't among the levels above, since the state at a charge of +2 misses being stable by 0.23 eV where it comes nearest. In that state, with one unpaired electron and 52% of the atoms' spin on one Ga, it has 3 O at 1.82 to 1.92 Å, and one Ga atom has moved 1.4 Å away from it.", "At a charge of +3 at least one starting structure didn't settle, or rearranged the whole cell, and is left out. No run was made at a charge of 0, so a deeper state there isn't ruled out. No run was made at a negative charge, since the search stops where PBEsol shows no level of the defect's own for more electrons, so such a state isn't ruled out. No search was made for a distortion that traps its electron on the host's atoms, and one so light is taken to stay free.", "HSE06 often makes so wide a gap too narrow, by a few tenths of an eV or, in the widest, by over 2 eV, so levels may lie further from one edge or both than is given, and one just inside the true gap may be missed."]}, "run_times": {"this_property": ["Our DFT code, r²SCAN single point (32 atoms, 24 k-points): 13 s on 4 vCPUs (Intel Xeon 6975P-C).", "Our DFT code, HSE06 single point with band energies (32 atoms, 12 k-points, bands at 7 k-points): 5.2 min on 16 vCPUs (AMD EPYC).", "Our DFT code, r²SCAN single point with band energies (32 atoms, 60 k-points, bands at 4 k-points): 36 s on 4 vCPUs (AMD EPYC 9R45).", "Our DFT code, r²SCAN DFPT Γ-point phonons, permittivity and Born charges with their ground state (32 atoms, 24 k-points, further k-points of its own for the field's response): 2.4 min on 16 vCPUs (AMD EPYC).", "pydefect, finite-size charge corrections, 63 runs: 2 to 4 s each on 4 vCPUs, summing to 2.9 min.", "Its runs, timed or not, include those on the perfect crystal, and the semilocal search for the defect's structures."]}}